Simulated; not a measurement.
{"formula": "Na5ErMo4O16", "space_group": "I4_1/a", "property": "Bader charges", "method": {"name": "r²SCAN, with Bader's analysis of the density", "program": "our DFT code", "known_error": "In our tests on ten compounds of lanthanides with 4f in the core, our DFT code's charge on the lanthanide was 0.03 to 0.08 e higher than VASP's, and no other element's differed by more."}, "notes": ["Sites are numbered by element in the order of the structure's list, and are given only where an element's atoms differ by 0.05 e or more.", "A Bader charge is not an oxidation state: in a salt it's usually smaller, and in an alloy it also counts how the atoms share the space.", "Our own script averages the atoms' charges, and gives any maximum of the density on a bond between two like atoms of a non-metal or metalloid to those atoms.", "The remaining notes are on the crystal's structure and ground state.", "Er is calculated as trivalent, with its 4f electrons held in the core, so their moment and levels are left out. Its PAW file is pslibrary's, regenerated with an added f projector that was set by agreement with VASP.", "The gap in r²SCAN is usually too narrow, but the 4f levels that are left out, above all Pr's and Tb's, can really lie inside a wide gap, and make the real one narrower still."], "values": {"mean_charges_e": {"Na": 0.9, "Er": 2.3, "Mo": 2.73, "O": -1.11}, "charges_of_unlike_sites_e": {"O1": -1.1, "O2": -1.12, "O3": -1.15, "O4": -1.06}, "mean_basin_volumes_Å3": {"Na": 8.8, "Er": 12.2, "Mo": 10.2, "O": 16.5}}, "structure": {"origin_choice": 2, "cell": {"a": 11.342, "c": 11.294}, "sites": [["Na", "4a", 0, 0.25, 0.125], ["Na", "16f", 0.12, 0.0455, 0.8444], ["Er", "4b", 0, 0.25, 0.625], ["Mo", "16f", 0.0927, 0.0678, 0.364], ["O", "16f", 0.0309, 0.3977, 0.2755], ["O", "16f", 0.061, 0.3621, 0.7875], ["O", "16f", 0.0817, 0.428, 0.5607], ["O", "16f", 0.1802, 0.4654, 0.9791]], "relaxed_in": "r²SCAN", "starting_structure": "a calculated one from the Materials Project"}, "ground_state": {"method": "r²SCAN", "program": "our DFT code", "energy_above_hull_meV_per_atom": 0, "magnetic_order_without_4f_moments": "none"}, "run_times": {"this_property": ["Our DFT code, r²SCAN single point with Bader charges (52 atoms, 4×4×4 k-mesh): 41 s on 16 vCPUs (AMD EPYC)."]}}